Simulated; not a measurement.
{"formula": "Mn3O2F6", "space_group": "Pc", "property": "band gap", "method": {"name": "HSE06, without phonons or spin–orbit coupling", "program": "dft", "known_error": "In our tests on 44 magnetic insulators of 3d metals, HSE06 missed the measured gap, mostly an edge of absorption, by 0.7 eV on average, and was usually too wide."}, "notes": ["The least direct gap is taken within one spin.", "HSE06 can hold up moments and open a false gap in a compound that is really a metal, as many with one d electron or a mixed valence are.", "Coordinates of k are in the reciprocal axes of the conventional cell.", "The remaining notes are on the crystal's structure and ground state.", "r²SCAN+U can choose the wrong magnetic order, or give one to a crystal that really has none."], "caution": "The crystal's structure or ground state is in some doubt; see the notes after the results.", "structure": {"cell": {"a": 5.407, "b": 4.701, "c": 9.869, "beta": 95.06}, "sites": [["Mn", "2a", 0, 0.2232, 0], ["Mn", "2a", 0.227, 0.2334, 0.7448], ["Mn", "2a", 0.4786, 0.2733, 0.4905], ["O", "2a", 0.2098, 0.0679, 0.5664], ["O", "2a", 0.2505, 0.408, 0.9173], ["F", "2a", 0.0424, 0.4159, 0.1604], ["F", "2a", 0.4394, 0.0976, 0.3254], ["F", "2a", 0.5147, 0.4213, 0.6652], ["F", "2a", 0.73, 0.0268, 0.0593], ["F", "2a", 0.7641, 0.4907, 0.437], ["F", "2a", 0.9481, 0.0529, 0.829]], "relaxed_in": "r²SCAN+U (U = 1.7 eV on Mn)", "starting_structure": "a calculated one from the Materials Project"}, "values": {"band_gap_eV": 1.15, "gap_type": "indirect", "valence_top_at": "zone-boundary point k = (0, 0.5, 0)", "conduction_bottom_at": "zone-boundary point k = (0.5, 0.5, 0)", "least_direct_gap_eV": 1.7, "least_direct_gap_at": "zone-boundary point k = (0.5, 0.5, 0)", "sizes_of_the_largest_moments_within_atomic_spheres_μB": {"Mn": 3.39}}, "ground_state": {"method": "r²SCAN+U", "program": "dft", "energy_above_hull_meV_per_atom": 63, "band_gap_eV": 0.0, "magnetic_order": "ferromagnetic", "kind_of_order_is_decided_in_this_method": false}, "notes_on_the_results": {"notes": ["Both edges belong to the majority spin.", "The structure was relaxed as a metal's, since r²SCAN+U leaves it no gap.", "The remaining notes are on the crystal's structure and ground state.", "The crystal comes out as a metal with its U, which suits insulators: a U favours moments, and an order of charges or orbitals that would open a gap can be missed."]}, "run_times": {"this_property": ["HSE06 single point with band energies, 2 runs (22 atoms, 64 k-points, spin-polarised): 2.0 min (bands at 2 k-points) and 2.4 min (bands at 5 k-points) on 16 vCPUs (AMD EPYC)."]}}